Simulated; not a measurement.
{"formula": "MgPd6In", "space_group": "I4mm", "property": "electric field gradients and quadrupole couplings", "method": {"name": "r²SCAN", "program": "our DFT code", "known_error": "In our tests on 74 crystals, 83 quadrupole couplings of various elements lay typically 10% from the measured ones, and within 25% four times in five, though small ones can be far off."}, "notes": ["The gradients are for atoms at rest. Vzz is the tensor's principal value of largest size. A coupling is the size of eQVzz/h, for the isotope's tabulated quadrupole moment Q (Stone, IAEA, INDC(NDS)-0833, 2021). A site's number counts its element's sites in the structure's order.", "Spin–orbit coupling is left out, which can move the gradients at and beside In. In our tests it moved some heavy elements' by next to nothing, and Bi's in Bi₂Se₃ by over half."], "caution": "Some of these results are doubtful; see the notes after them.", "values": {"sites": {"Mg": {"Vzz_1e21_V_per_m2": 0.03}, "Pd1": {"Vzz_1e21_V_per_m2": -4.72, "asymmetry": 0.0, "isotope": "105Pd", "quadrupole_coupling_size_MHz": 75.3, "highest_NQR_line_MHz": 22.6}, "Pd2": {"Vzz_1e21_V_per_m2": -4.08, "asymmetry": 0.0, "isotope": "105Pd", "quadrupole_coupling_size_MHz": 65.2, "highest_NQR_line_MHz": 19.5}, "Pd3": {"Vzz_1e21_V_per_m2": 2.15, "asymmetry": 0.29, "isotope": "105Pd", "quadrupole_coupling_size_MHz": 34.3, "highest_NQR_line_MHz": 10.1}, "Pd4": {"Vzz_1e21_V_per_m2": -3.86, "asymmetry": 0.36, "isotope": "105Pd", "quadrupole_coupling_size_MHz": 61.6, "highest_NQR_line_MHz": 18.0}, "In": {"Vzz_1e21_V_per_m2": -0.82, "asymmetry": 0.0, "Vzz_axis": "along c", "isotope": "115In", "quadrupole_coupling_size_MHz": 15.3, "highest_NQR_line_MHz": 2.55}}}, "structure": {"cell": {"a": 3.993, "c": 15.648}, "sites": [["Mg", "2a", 0, 0, 0], ["Pd", "2a", 0, 0, 0.2495], ["Pd", "2a", 0, 0, 0.5018], ["Pd", "4b", 0, 0.5, 0.124], ["Pd", "4b", 0, 0.5, 0.3777], ["In", "2a", 0, 0, 0.7521]], "relaxed_in": "r²SCAN", "starting_structure": "a calculated one from the Open Quantum Materials Database"}, "ground_state": {"method": "r²SCAN", "program": "our DFT code", "energy_above_hull_meV_per_atom": 6, "magnetic_order": "none"}, "notes_on_the_results": {"notes": ["By Löwdin's projections, In's p orbital along the axis of Vzz holds 0.73 electrons, and the two across it 0.67 each on average. These counts move charge from anions to cations, so they compare only between sites with like neighbours, and to about 0.03 electron. In our tests an imbalance of under 0.2 electron followed the gradient poorly.", "The gradient at Pd1, Pd2, Pd3 and Pd4 is what is left of large parts that cancel. In our repeats of gradients over 0.3 × 10²¹ V/m² that passed our other checks, our DFT code's and VASP's sizes differed by over a quarter at 3 of 36 sites of Pd and 12 of 55 of Pt.", "At Mg, Pd1, Pd2, Pd3 and Pd4, a coarser mesh of k-points may change the gradient by up to a quarter, or by 0.04 × 10²¹ V/m² where it is small.", "At Mg the asymmetry comes out as 0.00, and 25Mg's coupling and highest NQR line as 0.153 and 0.046 MHz. Only Vzz is given as a value, and it shows only that the gradient is near zero, since in a metal so small a one may be mostly the k-mesh's noise."]}, "run_times": {"this_property": ["Our DFT code, r²SCAN single point with electric field gradients (8 atoms, 3,087 k-points): 30 s on 16 vCPUs (AMD EPYC).", "Our DFT code, r²SCAN single point with electric field gradients (8 atoms, 1,600 k-points): 52 s on 4 vCPUs (AMD EPYC).", "Our DFT code, r²SCAN single point (8 atoms, 800 k-points): 42 s on 4 vCPUs (AMD EPYC).", "Together these used 14 vCPU-minutes."]}}